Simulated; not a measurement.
{"formula": "LuNi4As2", "space_group": "P4_2/mnm", "property": "optical response and colour of a metal", "method": {"name": "r²SCAN", "program": "dft", "known_error": "In our tests on 21 metals, its reflectance near 633 nm missed the measured one by 4 percentage points in the median, but by 19 to 28 in copper, TiN and AuAl₂, and in an earlier test by 38 in VN."}, "notes": ["The spectrum is that of independent particles, without local fields or spin–orbit coupling. The free electrons' damping isn't calculated, but taken as 0.1 eV. The transitions between bands are smeared by 0.1 eV, and their lifetimes, which would smooth peaks and dips, are left out.", "A reflectance is a flat surface's at normal incidence, and the colour is that of its mirror reflection in daylight. They and ε are means over polarisations. The film is free-standing and has that mean ε, and the sunlight is AM1.5G. The sphere is far smaller than the wavelength, and a value for a range is a mean over photon energy.", "The lowest plasmon is taken as the first energy at which ε₁ rises through zero with an ε₂ under 2, or under 5 if that zero is sharp. The strongest peak of energy loss can lie far higher. Over 8 eV ε₁ often grazes zero, so the plasmon can be many eV wide, and another zero could have counted. Its energy hasn't been tested against measurement."], "structure": {"cell": {"a": 7.136, "c": 3.721}, "sites": [["Lu", "2a", 0, 0, 0], ["Ni", "8i", 0.1549, 0.588, 0], ["As", "4f", 0.2821, 0.2821, 0]], "relaxed_in": "r²SCAN", "starting_structure": "a calculated one from the Materials Project"}, "values": {"unscreened_plasma_energy_of_free_electrons_eV": 3.01, "least_unscreened_plasma_energy_over_polarisations_eV": 2.58, "polarisation_of_plasmon_and_onset": "along c", "lowest_plasmon_eV": 18.42, "interband_onset_eV": null, "reflectance_percent": {"450 nm": 44, "550 nm": 46, "633 nm": 52, "650 nm": 52}, "permittivity_at_633_nm": {"ε1": -2.0, "ε2": 15}, "interband_ε2": {"0.5 eV": 103, "0.75 eV": 59, "1 eV": 28, "1.25 eV": 25, "1.5 eV": 19, "2 eV": 14, "3 eV": 9.8, "5 eV": 8.5}, "plasmonic_quality_−ε1/ε2_at_633_nm": 0.13, "colour_CIELAB": {"L*": 75, "a*": 3, "b*": 5, "C*": 6}, "sunlight_absorbed_by_an_opaque_piece_percent": 43, "daylight_through_a_10_nm_film_percent": 34, "width_of_hyperbolic_range_eV": 0.0, "absorption_of_a_small_sphere_in_water_um2_per_um3": {"400 to 700 nm": 20, "700 to 1350 nm": 6.6}, "mean_interband_ε2_from_800_to_2500_nm": 42}, "ground_state": {"method": "r²SCAN", "program": "dft", "energy_above_hull_meV_per_atom": 0, "magnetic_order": "none"}, "notes_on_the_results": {"notes": ["The free electrons' plasma energy is 3.01 eV (2.6 across c and 3.7 along c). The plasmon is given for light polarised along c, where the crystal conducts best. That polarisation's ε₁ first rises through zero at 2.36 eV, but with an ε₂ of 8.9 that is too damped to count as a plasmon. The lowest zero that is sharp, or has little loss, is the plasmon at 18.42 eV.", "Up to 8 eV, the mean ε₂ of the transitions between bands has a local peak of 8.7 at 4.9 eV. For light polarised along c, the ε₂ of the transitions between bands is already over 1 at 0.3 eV, the lowest energy that is looked at, so no onset is given. A clear window, in which it stays under 1 just above the plasmon, is looked for only where the plasmon lies under 5 eV.", "At 633 nm, depending on the polarisation, it reflects 50% across c and 56% along c, a contrast of 6 points.", "Between 0.5 and 5 eV, a small sphere of it in water absorbs with its most prominent peak at 3.95 eV, where its cross-section for each volume is 42 μm² per μm³ and ε is 0.88 + 6.7i for the polarisation that absorbs most. The sphere's plasmon needs ε₁ near −3.5 and a small ε₂.", "From 2.36 eV to 2.97 eV, ε₁ is negative for one polarisation and positive for another, and that is the widest of several such stretches. But to count as hyperbolic it has to be larger in size than ε₂ in both, and no such range is 0.05 eV wide. Within that stretch it comes nearest at 2.80 eV, where ε is −0.63 + 11i across c and 1.8 + 11i along c."]}, "run_times": {"this_property": ["r²SCAN single point with independent-particle optics (14 atoms, 300 k-points, 150-point k-mesh for the optics, 240 bands, k·p interpolation between the k-points): 2.8 min on 4 vCPUs (AMD EPYC)."]}}